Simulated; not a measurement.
{"formula": "AlN", "space_group": "P6_3mc", "property": "point defect", "of": {"defect": "O on N's site", "site": ["N", "2b", "1/3", "2/3", 0.0605]}, "method": {"name": "HSE06 supercell at one k-point, with the atoms held where r²SCAN left them after a search in PBEsol, and corrected for its size", "program": "VASP 6.6.1, with our DFT code for the band gap and the permittivities, and pydefect 0.10.1 for the correction", "known_error": "Twenty donors' levels were 0.13 eV from measured ones on average, but the eight deeper than 0.1 eV were 0.3 off and the worst 1.2."}, "notes": ["Charges from +1 to −1 were calculated, in a supercell of 96 atoms whose images lie 10.0 Å apart. There, at one mean-value k-point, away from Γ, VASP relaxed eleven defect structures with PBEsol, and then, with r²SCAN, the best at each charge that the defect held. A relaxation stops, often at its first step in the second functional, once it is predicted to gain under 4 meV more in the first or 8 meV in the second, and that gain is counted. One that runs out of steps may have up to 50 meV left. The size correction (after Kumagai and Oba) uses a static permittivity of 7.9 to 8.5 by axis. Of two sites it is on the one that is lowest at a charge of +1, by 0.04 eV in PBEsol. Its other charges were started only there, and on another site its levels may differ.", "Only the nearest neighbours are listed, so longer bonds may be left out.", "The remaining notes are on the crystal's structure and ground state.", "A crystal with this formula and space group has been made, but this one began from another, predicted structure, and needn't have the same arrangement of atoms.", "The gap in r²SCAN is typically 20 to 30% too narrow, by our tests."], "caution": "Some of these results are doubtful; see the notes after them.", "values": {"host_band_gap_eV": 5.31, "stable_charges": null, "transition_levels": [{"charges": "+1/-1", "above_valence_band_eV": null, "below_conduction_band_eV": null}]}, "structure": {"cell": {"a": 3.097, "c": 10.034}, "sites": [["Al", "2a", 0, 0, 0], ["Al", "2b", "1/3", "2/3", 0.2489], ["N", "2a", 0, 0, 0.3105], ["N", "2b", "1/3", "2/3", 0.0605]], "relaxed_in": "r²SCAN", "starting_structure": "a calculated one from the Open Quantum Materials Database"}, "ground_state": {"method": "r²SCAN", "program": "our DFT code", "energy_above_hull_meV_per_atom": 13, "magnetic_order": "none"}, "notes_on_the_results": {"notes": ["VASP then ran HSE06 on two of the defect's structures and on the perfect cell, with the atoms held. Those are the states that were stable in r²SCAN or might become so, and the hybrid hasn't tested any other charge. The valence-band top is the perfect cell's highest level, moved by r²SCAN's step from its k-point to the true top, and the gap of 5.3 eV is HSE06's by our DFT code.", "As the Fermi level rises through the gap, the defect's charge seems to go from +1 to −1. (+1/−1) isn't settled: at a charge of 0, the search for a trapped electron found only one that has at most a quarter of its orbital on any one atom, and whose depth this method can't give. Whatever that state's energy, the charges +1 and −1 cross 5.14 eV above the valence-band top and 0.17 eV below the conduction-band bottom, so the donor level is at least that deep. The charge of −1 may not be stable at all, since the state at a charge of 0 may lie lower.", "Counting from the valence-band top, the study from r²SCAN's energies, in the same gap, has (+1/−1) unsettled at 5.21 eV. Not all of that study's levels are settled.", "At a charge of +1, it has 4 Al at 1.95 Å, where N had 4 Al at 1.89 Å. At a charge of −1, it has 3 Al at 1.88 Å, where N had 4 Al at 1.89 Å (of which 1 Al is now 2.52 Å away).", "HSE06 often makes so wide a gap too narrow, by a few tenths of an eV or, in the widest, by over 2 eV, so levels may lie further from one edge or both than is given, and one just inside the true gap may be missed.", "The remaining notes are on the crystal's structure and ground state.", "The crystal lies 13 meV per atom above another structure of this formula, a measured one (COD 9008860) in space group P6_3mc too but with its atoms arranged differently."]}, "run_times": {"this_property": ["Our DFT code, r²SCAN single point (8 atoms, 192 k-points): 7 s on 4 vCPUs (AMD EPYC).", "Our DFT code, HSE06 single point (8 atoms, 72 k-points): 8 s on 16 vCPUs (AMD EPYC).", "Our DFT code, r²SCAN single point with band energies (8 atoms, 300 k-points, bands at 4 k-points): 7 s on 4 vCPUs (AMD EPYC).", "Our DFT code, r²SCAN DFPT Γ-point phonons, permittivity and Born charges with their ground state (8 atoms, 192 k-points, further k-points of its own for the field's response): 11 s on 16 vCPUs (AMD EPYC).", "pydefect, finite-size charge corrections, 15 runs: 2 to 3 s each on 4 vCPUs (AMD EPYC), summing to 35 s.", "Its runs, timed or not, include those on the perfect crystal, and the semilocal search for the defect's structures."]}}